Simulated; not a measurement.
{"formula": "BaGa2Sb2O7", "space_group": "R32", "property": "second-order optical susceptibility", "method": {"name": "r²SCAN perturbation theory to third order, for the electrons at low frequency with the ions held", "program": "The DFT code, with our own scripts for the figures over directions", "known_error": "In our tests on 17 crystals with gaps over 1.5 eV in r²SCAN, a main entry was typically 15% from the one measured with infrared light and at worst 3 times it, in NaNO₂, and small entries were far rougher."}, "notes": ["The response has local fields but no excitons, and keeps r²SCAN's own gap, which is about 3.7 eV on its k-mesh, though a mesh can miss the band edges.", "d is half of χ⁽²⁾, in Voigt's notation with x along a and z along c. Symmetry, and Kleinman's at low frequency, gives the entries that aren't listed, and all change sign in the inverted crystal.", "A powder's d is Kurtz and Perry's root mean square over orientations, which ignores phase matching. The largest d is a size, without its sign.", "Miller's ratio is the powder's d over the cube of the mean linear susceptibility.", "The values leave out spin–orbit coupling.", "The remaining notes are on the crystal's structure and ground state.", "The gap in r²SCAN is typically 20 to 30% too narrow, by our tests."], "values": {"powder_d_pm_per_V": 2.02, "largest_d_with_pump_and_harmonic_polarised_alike_pm_per_V": 2.93, "light_polarised_for_that_d": "along a", "d_pm_per_V": {"d11": -2.93}, "refractive_indices_for_light_polarised": {"across c": 1.876, "along c": 1.751}, "miller_ratio_pm_per_V": 0.152}, "structure": {"cell": {"a": 5.519, "c": 24.686}, "sites": [["Ba", "3a", 0, 0, 0], ["Ga", "6c", 0, 0, 0.4275], ["Sb", "6c", 0, 0, 0.2226], ["O", "3b", 0, 0, 0.5], ["O", "18f", 0.0091, 0.6052, 0.9324]], "relaxed_in": "r²SCAN", "starting_structure": "a calculated one, made by putting other elements into a structure from the Materials Project or the Crystallography Open Database and relaxing it with the learned potential PET-OMat"}, "ground_state": {"method": "r²SCAN", "program": "dft", "energy_above_hull_meV_per_atom": 9, "magnetic_order": "none"}, "run_times": {"this_property": ["r²SCAN DFPT Raman tensors and χ⁽²⁾ with their ground state (12 atoms, 3×3×3 k-mesh, 4×4×4 k-mesh for the density and further k-points of its own for the field's response): 30 s on 16 vCPUs (AMD EPYC)."]}}